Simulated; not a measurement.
{"material": "amorphous SiO₂/largely crystalline HfO₂ with an oxide layer of 75% Sn and 25% Lu", "family": "dipole layers between amorphous silica and largely crystalline hafnia", "design": {"dopant": "Lu", "codopant": "Sn", "share": 75}, "added_cations_1e14_per_cm2": {"Lu": 1.81, "Sn": 5.44}, "method": "Learned potentials made this structure. NEP89 quenched the two films, and PET-MAD relaxed them, and then, with every mass set to 25 u, melted the middle of the stack at 5000 K, held it at 3200 K for 4.5 ps, cooled it to 1400 K in 9 ps and then to 100 K, and relaxed it. r²SCAN at 500 eV (PAW, Γ point, dipole correction) then relaxed it for up to 12 steps, towards 0.12 eV/Å. Atoms tagged 0 stayed where the potentials put them, and those tagged 2 moved as one body. The undoped stacks' and crystalline oxides' values were calculated beforehand in the DFT code, with the same PAW files. A threshold shift is the vacuum step of a blank, which is the same stack with a layer of HfO₂, less this stack's.", "check_against_measurements": "This method missed its check: for six elements, differences between mean shifts were 0.32 V off, where 0.25 was allowed and predicting no change gives 0.44. That supports a large change's direction, and not its size. The other quantities are unchecked. No measured shift was compared for Lu. No measured shift was compared for Sn.", "limits": "There is no silicon channel, gate metal or fixed charge, and the layer was put at the interface by hand. The potentials have no explicit long-range electrostatics. PET-MAD's energies favour large dipoles more than r²SCAN's do, so it probably exaggerates differences between layers. The slab's free faces can set its gap. The melt's height is fixed by an assumed volume for each oxide, which the added thickness mostly repeats.", "note": "This is one small glass. Its step scatters from glass to glass by 0.6 to 1.2 V, depending on the layer, so only the mean of many is a prediction. A state's shares are as the DFT code divides it among the atoms, and another division would give other shares.", "zero_of_the_shifts": "The blank only adds HfO₂ to HfO₂, which should shift nothing, yet its vacuum step lies 0.26 ± 0.05 V from that of the stack with no layer, for an unknown cause. So the zero of these shifts is unsure by about that much, and those from the blank were mostly more negative than the measured ones. This layer's mean shift is negative from the blank and positive from the stack with no layer, so the calculation doesn't show which way it moves a threshold.", "threshold_shift_of_all_cells_V": {"mean": -0.09, "standard_error": 0.071, "cells": 122, "mean_from_the_stack_with_no_layer": 0.162}, "r2SCAN": {"vacuum_step_hafnia_less_silica_eV": -0.805, "slab_gap_eV": 2.606, "highest_filled_state_shares": {"Si": 0.02, "O": 0.89, "Hf": 0.01, "Sn": 0.07, "Lu": 0.01}, "lowest_empty_state_shares": {"Si": 0.06, "O": 0.58, "Hf": 0.0, "Sn": 0.35, "Lu": 0.01}, "threshold_shift_V": -0.436, "largest_force_left_eV_per_angstrom": 0.194, "dopants": {"Lu": {"effective_coordination_number": 4.96, "oxygen_bond_angstrom": 2.179, "share_of_its_oxygens_on_Si": 0.22, "share_of_its_oxygens_on_Hf": 0.44}, "Sn": {"effective_coordination_number": 4.28, "oxygen_bond_angstrom": 2.023, "share_of_its_oxygens_on_Si": 0.48, "share_of_its_oxygens_on_Hf": 0.35}}, "Si_O_Si_bridges": 40, "oxygens_on_one_Si": 16, "O_O_bonds": 1}, "structure_from_the_learned_potentials": {"cell_angstrom": [10.5, 10.5, 29.0], "elements": "Si Si O O O O Si Si O Si Si Si O O Si O O O O O Si Si Si O Si Si O O Si Si O Si O O O O O Si Si O O O O O O O O O O O Si O Si O O O Si O O O Si O O O O O O O O Si Si O O O O O Hf Hf Hf O O O Hf O O O O O Hf O Hf O Hf O O O O Hf O O Hf O Hf Hf Hf O O Hf Hf O Hf O O O O O Hf O O O O O Hf Hf Hf O Hf O Hf O O O O O O Hf O O O O O Hf O Hf O O O O O Sn O O O Sn Sn Lu Lu Sn O O Sn O Sn O O O O", "tags": "11101110100010000010101010011111000100001110011001001010010111100110010111211111121212222121212112221222111211222212111221212112221111222222112111111111111111111111111", "positions_angstrom": [[8.613, 0.693, 11.891], [7.992, 1.148, 9.023], [1.409, 8.688, 12.532], [2.651, 1.291, 7.066], [7.997, 1.882, 12.755], [9.984, 0.254, 12.612], [3.014, 8.157, 12.427], [8.625, 1.405, 5.957], [2.607, 6.599, 12.735], [2.862, 2.906, 6.997], [1.826, 6.92, 8.35], [10.411, 3.842, 5.907], [0.059, 5.788, 11.067], [6.499, 3.457, 7.23], [7.624, 4.631, 7.274], [4.256, 3.054, 6.075], [7.015, 5.874, 6.45], [8.949, 10.359, 5.534], [2.378, 1.002, 13.648], [7.37, 8.236, 5.408], [7.069, 6.292, 15.528], [3.783, 0.12, 7.104], [2.432, 4.234, 9.725], [3.461, 9.398, 6.073], [7.652, 8.332, 11.6], [7.291, 8.768, 8.615], [8.755, 1.414, 7.6], [5.257, 2.588, 12.401], [4.886, 3.988, 11.721], [7.428, 3.914, 10.02], [5.152, 2.649, 15.286], [0.706, 4.167, 13.847], [2.096, 7.242, 5.203], [6.136, 8.044, 7.725], [7.091, 1.838, 5.471], [8.194, 2.498, 16.491], [9.135, 4.276, 6.82], [0.604, 6.722, 5.691], [6.324, 7.329, 6.261], [3.176, 3.6, 8.455], [0.204, 3.475, 12.472], [7.641, 4.061, 14.693], [7.097, 2.407, 9.504], [7.843, 4.937, 8.838], [9.776, 2.42, 5.325], [7.619, 8.041, 10.015], [1.619, 8.367, 9.097], [1.421, 3.504, 6.49], [3.222, 7.095, 7.526], [8.806, 3.824, 10.85], [3.409, 7.758, 6.048], [8.639, 8.682, 7.656], [3.349, 5.436, 13.733], [4.869, 7.239, 5.539], [0.948, 3.592, 9.994], [10.0, 7.893, 5.426], [8.78, 8.806, 6.007], [7.553, 9.941, 11.951], [7.026, 10.352, 8.862], [6.128, 4.478, 10.783], [10.35, 4.182, 11.055], [6.292, 7.811, 12.291], [3.458, 3.962, 10.932], [5.224, 0.85, 6.879], [3.758, 9.966, 8.565], [3.131, 10.062, 16.724], [2.176, 5.81, 9.457], [0.204, 5.249, 5.07], [0.657, 6.54, 7.308], [2.725, 9.416, 9.705], [5.748, 2.313, 6.358], [8.985, 0.906, 10.304], [7.138, 5.351, 14.153], [8.825, 2.459, 19.935], [7.887, 2.512, 23.924], [2.905, 2.483, 16.539], [7.441, 6.284, 18.417], [4.642, 4.157, 19.795], [4.728, 7.677, 19.756], [10.483, 2.675, 17.595], [0.883, 6.031, 20.304], [2.638, 6.016, 23.918], [10.034, 7.856, 19.804], [10.329, 2.515, 23.867], [5.69, 3.66, 18.172], [7.889, 6.01, 23.919], [2.631, 9.516, 23.922], [10.283, 7.767, 21.911], [9.034, 7.764, 23.497], [8.628, 7.955, 18.266], [6.447, 9.512, 22.397], [3.387, 7.55, 18.21], [9.035, 0.761, 23.499], [8.503, 6.088, 16.319], [7.56, 4.258, 22.108], [3.053, 4.392, 18.256], [8.888, 9.589, 20.19], [3.781, 0.763, 23.497], [5.033, 0.762, 21.913], [7.562, 0.759, 22.111], [9.394, 4.215, 16.504], [5.034, 7.761, 21.91], [3.781, 7.765, 23.494], [3.784, 4.264, 23.499], [10.129, 0.777, 19.788], [6.169, 9.533, 20.345], [8.27, 4.329, 18.328], [1.198, 6.017, 22.391], [7.445, 9.533, 18.768], [6.114, 5.908, 20.032], [6.447, 6.011, 22.396], [7.561, 7.763, 22.109], [5.033, 4.262, 21.914], [10.285, 0.763, 21.912], [0.914, 9.484, 20.278], [10.33, 6.016, 23.864], [2.032, 6.11, 18.671], [6.16, 0.69, 18.302], [6.108, 2.488, 20.314], [2.311, 7.767, 22.103], [2.312, 0.766, 22.106], [3.568, 2.263, 19.582], [6.446, 2.509, 22.397], [7.376, 2.42, 18.449], [1.195, 9.516, 22.392], [0.901, 2.687, 20.132], [4.872, 0.761, 19.861], [10.325, 9.516, 23.867], [1.198, 2.515, 22.394], [2.636, 2.516, 23.923], [5.804, 0.325, 14.392], [3.696, 9.605, 19.719], [8.861, 6.102, 19.986], [3.896, 8.784, 13.595], [5.072, 9.512, 23.865], [9.034, 4.26, 23.495], [5.078, 2.512, 23.871], [5.08, 6.016, 23.87], [7.883, 9.512, 23.93], [2.312, 4.265, 22.108], [1.165, 0.616, 18.384], [9.883, 4.311, 19.746], [10.284, 4.261, 21.909], [2.27, 9.354, 18.29], [1.967, 0.185, 10.394], [4.675, 5.104, 12.88], [3.485, 8.594, 10.935], [6.103, 5.763, 16.719], [2.314, 4.187, 13.72], [0.2, 7.005, 12.558], [8.974, 7.831, 12.358], [0.162, 5.726, 14.02], [0.302, 5.048, 17.992], [1.353, 0.311, 12.246], [6.513, 2.343, 13.943], [3.678, 0.965, 15.294], [4.434, 4.226, 16.46], [5.867, 8.964, 13.825], [6.769, 7.84, 15.148], [8.753, 0.557, 18.161], [9.856, 1.083, 16.33], [0.107, 3.416, 15.109], [1.945, 2.538, 18.259], [6.149, 7.942, 18.362], [3.66, 5.817, 15.225], [0.868, 7.83, 18.243], [3.594, 5.959, 20.121]]}, "structure_after_r2SCAN": {"cell_angstrom": [10.5, 10.5, 29.0], "elements": "Si Si O O O O Si Si O Si Si Si O O Si O O O O O Si Si Si O Si Si O O Si Si O Si O O O O O Si Si O O O O O O O O O O O Si O Si O O O Si O O O Si O O O O O O O O Si Si O O O O O Hf Hf Hf O O O Hf O O O O O Hf O Hf O Hf O O O O Hf O O Hf O Hf Hf Hf O O Hf Hf O Hf O O O O O Hf O O O O O Hf Hf Hf O Hf O Hf O O O O O O Hf O O O O O Hf O Hf O O O O O Sn O O O Sn Sn Lu Lu Sn O O Sn O Sn O O O O", "tags": "11101110100010000010101010011111000100001110011001001010010111100110010111211111121212222121212112221222111211222212111221212112221111222222112111111111111111111111111", "positions_angstrom": [[8.588, 0.703, 11.958], [7.985, 1.149, 9.038], [1.503, 8.73, 12.498], [2.651, 1.291, 7.066], [8.007, 1.833, 12.918], [9.997, 0.242, 12.599], [3.11, 8.198, 12.384], [8.625, 1.405, 5.957], [2.72, 6.634, 12.624], [2.862, 2.906, 6.997], [1.826, 6.92, 8.35], [10.411, 3.842, 5.907], [0.029, 5.816, 11.015], [6.499, 3.457, 7.23], [7.624, 4.631, 7.274], [4.256, 3.054, 6.075], [7.015, 5.874, 6.45], [8.949, 10.359, 5.534], [2.43, 1.024, 13.581], [7.37, 8.236, 5.408], [7.062, 6.252, 15.49], [3.783, 0.12, 7.104], [2.567, 4.256, 9.787], [3.461, 9.398, 6.073], [7.683, 8.35, 11.601], [7.291, 8.768, 8.615], [8.755, 1.414, 7.6], [5.387, 2.614, 12.54], [5.054, 4.003, 11.828], [7.516, 3.896, 10.033], [4.988, 2.622, 15.335], [0.712, 4.359, 13.905], [2.096, 7.242, 5.203], [6.136, 8.044, 7.725], [7.091, 1.838, 5.471], [7.778, 2.27, 16.229], [9.135, 4.276, 6.82], [0.604, 6.722, 5.691], [6.324, 7.329, 6.261], [3.176, 3.6, 8.455], [0.071, 3.632, 12.608], [7.649, 4.08, 14.674], [7.088, 2.418, 9.491], [7.843, 4.937, 8.838], [9.776, 2.42, 5.325], [7.594, 8.058, 10.02], [1.616, 8.36, 9.104], [1.421, 3.504, 6.49], [3.222, 7.095, 7.526], [8.966, 3.693, 10.698], [3.409, 7.758, 6.048], [8.639, 8.682, 7.656], [3.364, 5.486, 13.689], [4.869, 7.239, 5.539], [1.143, 3.57, 10.218], [10.0, 7.893, 5.426], [8.78, 8.806, 6.007], [7.51, 9.949, 12.014], [7.026, 10.352, 8.862], [6.338, 4.49, 10.943], [10.424, 4.2, 11.106], [6.39, 7.753, 12.353], [3.7, 4.029, 10.901], [5.224, 0.85, 6.879], [3.758, 9.966, 8.565], [2.731, 9.897, 16.594], [2.2, 5.805, 9.453], [0.204, 5.249, 5.07], [0.657, 6.54, 7.308], [2.724, 9.425, 9.696], [5.748, 2.313, 6.358], [8.93, 0.89, 10.352], [7.274, 5.373, 14.08], [8.381, 2.295, 19.854], [7.406, 2.386, 23.885], [2.656, 2.352, 16.534], [7.01, 6.106, 18.396], [4.204, 4.052, 19.762], [4.285, 7.569, 19.718], [10.07, 2.412, 17.417], [0.426, 5.916, 20.276], [2.156, 5.89, 23.878], [9.591, 7.722, 19.762], [9.848, 2.388, 23.828], [5.349, 3.674, 18.156], [7.408, 5.884, 23.88], [2.15, 9.389, 23.882], [9.802, 7.641, 21.871], [8.553, 7.637, 23.458], [8.17, 7.802, 18.255], [5.966, 9.385, 22.357], [2.969, 7.403, 18.169], [8.554, 0.634, 23.46], [8.426, 5.992, 16.355], [7.079, 4.132, 22.068], [2.685, 4.293, 18.188], [8.423, 9.471, 20.136], [3.3, 0.637, 23.458], [4.552, 0.636, 21.873], [7.081, 0.633, 22.072], [9.097, 4.041, 16.418], [4.553, 7.635, 21.871], [3.3, 7.638, 23.455], [3.302, 4.138, 23.459], [9.725, 0.62, 19.733], [5.7, 9.407, 20.288], [7.92, 4.142, 18.214], [0.717, 5.89, 22.352], [6.994, 9.388, 18.722], [5.672, 5.788, 20.012], [5.966, 5.884, 22.356], [7.08, 7.637, 22.07], [4.552, 4.136, 21.875], [9.804, 0.637, 21.872], [0.44, 9.353, 20.234], [9.849, 5.889, 23.825], [1.61, 5.967, 18.668], [5.719, 0.58, 18.243], [5.683, 2.359, 20.238], [1.83, 7.641, 22.063], [1.831, 0.64, 22.066], [3.144, 2.162, 19.512], [5.965, 2.383, 22.358], [6.938, 2.307, 18.403], [0.714, 9.39, 22.352], [0.45, 2.534, 20.06], [4.42, 0.644, 19.815], [9.844, 9.39, 23.827], [0.717, 2.389, 22.354], [2.155, 2.389, 23.883], [5.836, 0.275, 14.556], [3.25, 9.502, 19.606], [8.424, 5.936, 19.928], [3.998, 8.823, 13.547], [4.591, 9.385, 23.825], [8.553, 4.134, 23.455], [4.597, 2.385, 23.831], [4.599, 5.889, 23.831], [7.402, 9.386, 23.89], [1.831, 4.139, 22.068], [0.806, 0.478, 18.357], [9.455, 4.157, 19.724], [9.803, 4.135, 21.869], [1.865, 9.204, 18.155], [1.944, 0.183, 10.365], [4.754, 5.123, 12.964], [3.554, 8.633, 10.886], [5.98, 5.646, 16.545], [2.306, 4.252, 13.616], [0.279, 7.081, 12.457], [9.088, 7.957, 12.254], [0.294, 5.952, 14.01], [-0.01, 4.754, 18.031], [1.361, 0.33, 12.221], [6.535, 2.279, 14.183], [3.554, 0.871, 15.332], [4.132, 4.185, 16.414], [5.962, 8.977, 13.834], [6.788, 7.824, 15.182], [8.338, 0.398, 18.075], [9.386, 0.793, 16.271], [0.148, 3.697, 15.222], [1.525, 2.433, 18.157], [5.708, 7.778, 18.33], [3.528, 5.871, 15.204], [0.434, 7.674, 18.209], [3.144, 5.839, 20.112]]}, "run_times": ["melt and quench of 2 cells with the learned potential PET-MAD, 64 runs (167 atoms): 2,305 to 6,877 s each on 4 vCPUs (AMD EPYC, Intel Xeon).", "r²SCAN relaxation, 128 runs (167 atoms): 154 to 1,148 s each on 16 vCPUs (AMD EPYC, Intel Xeon).", "HSE06 single point, 4 runs (167 atoms): 559 to 958 s each on 16 vCPUs (AMD EPYC, Intel Xeon)."]}